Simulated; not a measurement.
{"formula": "BaCaGa2Si2", "space_group": "P6_3/mmc", "property": "Bader charges", "method": {"name": "r²SCAN, with Bader's analysis of the density", "program": "our DFT code", "known_error": "In our tests on over 100 crystals, our DFT code's and VASP's mean charges of an element differed by 0.01 e in the median, and by about 0.3 e at most, in perchlorates, where our DFT code's match a calculation with all the electrons."}, "notes": ["A Bader charge is not an oxidation state: in a salt it's usually smaller, and in an alloy it also counts how the atoms share the space.", "Our own script averages the atoms' charges, and gives any maximum of the density on a bond between two like atoms of a non-metal or metalloid to those atoms.", "Electrons between the atoms, as in an electride, count as an atom's unless the density has a maximum there."], "structure": {"cell": {"a": 4.158, "c": 19.304}, "sites": [["Ba", "2b", 0, 0, 0.25], ["Ca", "2a", 0, 0, 0], ["Ga", "4f", "1/3", "2/3", 0.1216], ["Si", "4f", "1/3", "2/3", 0.6089]], "relaxed_in": "r²SCAN", "starting_structure": "a calculated one from the Open Quantum Materials Database"}, "values": {"mean_charges_e": {"Ba": 1.13, "Ca": 1.39, "Ga": -0.39, "Si": -0.87}, "mean_basin_volumes_Å3": {"Ba": 28.5, "Ca": 14.8, "Ga": 23.0, "Si": 27.6}}, "ground_state": {"method": "r²SCAN", "program": "our DFT code", "energy_above_hull_meV_per_atom": 5, "magnetic_order": "none"}, "run_times": {"this_property": ["Our DFT code, r²SCAN single point with Bader charges (12 atoms, 432 k-points): 26 s on 4 vCPUs (Intel Xeon)."]}}